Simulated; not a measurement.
{"property": "XPS core-level shifts at a defect", "host": "β-Ga₂O₃", "formula": "Ga2O3", "space_group": "C2/m", "defect": "C on a site of O next to Hf on a site of Ga", "symbol": "C_O–Hf_Ga(-1)", "charge": -1, "series": ["Core-level shifts of Hf in β-Ga₂O₃", "Core-level shifts of C in β-Ga₂O₃", "Core-level shifts of the host's atoms around a guest on a site of O next to Hf on a site of Ga in β-Ga₂O₃"], "method": "Every value is calculated by DFT, and not measured, in the plane-wave PAW program VASP 6.6.1. The cell has 170 sites, on a lattice from r²SCAN in our DFT code, with one mean-value k-point, a cutoff of 410 eV, a finer grid for the density than usual and the PAW files C, Ga_d_GW, Hf_sv_GW and O. The start is the lowest state of this charge in an earlier search of many sites, shapes and spins, in r²SCAN and HSE06. Its relaxation is in the meta-GGA r²SCAN, as a closed shell. That state's bonds, charges and core levels are used to choose at most three atoms, within 5.5 Å of the defect. On that structure, r²SCAN, the screened hybrid HSE06 and the GGA PBEsol give each one's binding energy as the difference of two total energies (ΔSCF), without and with a whole core hole. Its electron leaves the cell, the valence electrons relax, and the atoms and the other core electrons are held. The hole has no spin, and there is no spin–orbit coupling. Such an energy holds a constant of the PAW file, so only its shift is given, from a reference in the same supercell. Our own code aligns each cell with the perfect one by its far atoms' core levels, and takes out the potential of a charged defect's images, as Kumagai and Oba's point charges (Phys. Rev. B 89, 195205) in the crystal's calculated static permittivity. Bader charges are from critic2, with the smooth valence density summed in the whole density's basins, so they can differ from all-electron ones. The warm-ups start from neutral atoms' density, which in a charged cell draws a harmless warning from VASP's mixer (BRMIX).", "definitions": "A positive shift is to a higher binding energy. It's that between two peaks of one sample, with one Fermi level, in the limit of few defects. A defect that moves the Fermi level also moves all the peaks together, which isn't counted. A charged defect's own potential is counted, with no screening by free carriers or by a nearby defect of the other sign. The initial-state part is from the Kohn–Sham core level in the ground state, and the screening part is the rest, which is negative where the electrons screen the hole better than at the reference. The final state is the one that an SCF with a closed shell reached, and there are no satellites, widths or intensities. Few atoms lie beside a dilute defect, so a shift doesn't show that its peak could be seen. A small v is a vacancy.", "lab_check": "This method missed its lab check, whose mark was a mean miss of 25%. On 36 shifts of a host's atom with one or two known bonds changed, r²SCAN's mean miss was 0.63 eV, or 56% of the measured shifts' mean size (59% in HSE06 and 52% in PBEsol). Of the 34 that were measured at 0.3 eV or more, it gave 33 the right sign and 1 almost no shift, but it gave the smaller shift of Si–H in silicon the wrong sign. All are lines of O, C, Si, Ge or As, so no metal's line was checked, and none was measured at a lone defect in a bulk crystal. They are of the same bond at a surface, at an interface or in a film, where its strain, screening and charge differ. Our shift was too large in 13 of the 14 where our defect was charged (mostly O–H), and too small in 15 of the 22 where it was neutral. On 6 shifts between two forms of a guest, mostly in heavily doped or implanted samples, r²SCAN's mean miss was 2.55 eV (89%), with every sign right. Most of that miss is from two shifts in SiO₂ between forms of opposite charge, which it made about 2.5 times too large.", "known_error": "In our tests in r²SCAN, a cell about twice as large moved 35 shifts at 16 charged defects by a mean 0.02 eV (1.5% of their mean size) and at most 0.08, and 12 shifts at 6 neutral ones by a mean 0.04 eV (6%) and at most 0.15, at a deep defect in silicon. A cutoff of 600 eV with harder PAW files for the light elements moved 20 shifts by a mean 0.01 eV (0.7%). Like atoms' core levels in the perfect cells differ by up to 0.04 eV, and mostly by under 0.01, so a shift of under 0.1 eV means little. Searching 61 defects again, with three times the random moves, found a lower state at 7 of their 183 stable charges (4%).", "notes": ["In our tests on a few gas molecules, this PAW file for Hf, with its frozen core, made Hf 4f shifts from the HfO₂ molecule's line about 0.3 eV (19%) larger than all-electron ΔSCF's in PySCF."], "lines": [{"line": "Hf 4f", "atom": "Hf1", "which": "the defect's own Hf", "neighbours_in_r²SCAN": "5 O at 2.00 to 2.25 Å and 1 C at 2.10 Å", "Bader_charge_in_r²SCAN_e": 2.52, "against": "the line of Hf_Ga(+1) in the same crystal", "shift_eV": {"r²SCAN": -1.89, "HSE06": -1.95, "PBEsol": -1.76}, "agreement_between_methods": "The three methods agree on the sign. They span 0.19 eV, or 10% of their mean size.", "parts_in_r²SCAN_eV": {"initial_state": -1.63, "screening": -0.26}, "alignment_and_images_included_in_r²SCAN_eV": -0.59, "reference_sites_in_r²SCAN": [{"neighbours": "6 O at 2.01 to 2.15 Å", "Bader_charge_e": 2.65}]}, {"line": "C 1s", "atom": "C2", "which": "the defect's own C", "neighbours_in_r²SCAN": "3 Ga at 1.86 to 1.97 Å and 1 Hf at 2.10 Å", "Bader_charge_in_r²SCAN_e": -1.66, "against": "the line of C_i(+4) in the same crystal", "note": "With the hole in the reference the lowest empty level lies only 0.03 eV in r²SCAN above the highest filled one, at this k-point, and the far atoms feel only part of the charge that they do of a hole in the perfect crystal (50% in r²SCAN). So some charge may have fallen towards that hole, or another final state may lie close by, and this shift is less sure.", "shift_eV": {"r²SCAN": -11.76, "HSE06": -12.28}, "no_value": {"PBEsol": "Its reference gave no value. With the core hole, the far atoms feel about half of the usual charge or less, by a rough test of ours. So unless a filled defect level is only polarised, the valence band may have given the defect much of an electron, leaving a hole spread over the cell, whose energy this cell can't give."}, "agreement_between_methods": "The two methods agree on the sign. They span 0.52 eV, or 4% of their mean size.", "parts_in_r²SCAN_eV": {"initial_state": -10.58, "screening": -1.18}, "alignment_and_images_included_in_r²SCAN_eV": -1.43, "reference_sites_in_r²SCAN": [{"neighbours": "3 O at 1.29 to 1.30 Å", "Bader_charge_e": 2.3}]}, {"line": "Ga 2p", "atom": "Ga4", "which": "the Ga whose bonds the defect changes most, or one of several such, which is on or near a site of its own, 1.9 Å from the nearest part of the defect", "neighbours_in_r²SCAN": "1 C at 1.92 Å and 5 O at 1.93 to 2.48 Å", "Bader_charge_in_r²SCAN_e": 1.76, "against": "the line of Ga on the same kind of site in the perfect crystal", "shift_eV": {"r²SCAN": -1.08, "HSE06": -1.13, "PBEsol": -1.0}, "shift_from_the_mean_line_of_all_its_sites_eV": {"r²SCAN": -1.12, "HSE06": -1.17, "PBEsol": -1.07}, "agreement_between_methods": "The three methods agree on the sign. They span 0.13 eV, or 12% of their mean size.", "parts_in_r²SCAN_eV": {"initial_state": -0.73, "screening": -0.35}, "alignment_and_images_included_in_r²SCAN_eV": -0.22, "reference_sites_in_r²SCAN": [{"share": 0.5, "neighbours": "4 O at 1.84 to 1.87 Å", "Bader_charge_e": 1.91, "shift_from_the_mean_eV": 0.04}, {"is_this_atom's": true, "share": 0.5, "neighbours": "6 O at 1.94 to 2.08 Å", "Bader_charge_e": 2.0, "shift_from_the_mean_eV": -0.04}]}], "structure_in_r²SCAN": {"shape": "One Hf lies on a 6-fold site of Ga, with 5 O at 2.00 to 2.25 Å and 1 C at 2.10 Å. One C lies on a 4-fold site of O, with 3 Ga at 1.86 to 1.97 Å and 1 Hf at 2.10 Å. Those two atoms are 2.10 Å apart. The site of Ga that holds Hf is of kind 2 of 2, which has 6 O at 1.94 to 2.08 Å in the perfect crystal. The site of O that holds C is of kind 1 of 3, which has 4 Ga at 1.87 to 2.08 Å in the perfect crystal.", "largest_force_eV_per_Å": 0.03, "triplet_above_the_closed_shell_at_this_structure_and_k_point_eV": 2.19, "nearest_and_most_shifted_atoms": {"columns": "atom, x, y and z (Å from the defect's middle), Bader charge (e), and initial-state shift (eV; C 1s, Ga 2p, Hf 4f and O 1s) from its own site in the perfect crystal, or for one of the defect's own atoms from its reference", "rows": ["Hf1 -0.088 -0.738 0.743 +2.52 -1.63", "C2 0.088 0.738 -0.743 -1.66 -10.58", "Ga3 1.453 0.695 -2.005 +1.68 -1.08", "Ga4 -1.646 0.741 -1.571 +1.76 -0.73", "Ga5 -0.018 2.219 0.551 +1.81 -0.76", "O6 -0.511 0.741 2.029 -1.31 -0.47", "O7 1.955 -0.857 1.083 -1.32 -0.20", "O8 -2.039 -1.070 0.081 -1.34 -0.86", "O9 -0.371 -2.507 1.916 -1.33 -0.50", "O10 0.132 -2.437 -0.719 -1.33 -0.41", "O11 -1.991 2.389 0.005 -1.32 -1.00", "O12 -1.491 -0.914 -2.612 -1.31 -0.48", "O13 -1.504 2.321 -2.664 -1.31 -0.56", "O14 1.918 2.221 1.071 -1.30 -0.52", "O15 2.545 2.216 -1.800 -1.30 -0.57", "O16 2.520 -0.854 -1.786 -1.31 -0.55", "O17 1.054 0.677 -3.831 -1.31 -0.57"]}, "references": {"C_i(+4)": "One C lies between the sites, with 3 O at 1.29 to 1.30 Å. Of the host's other atoms, these have drawn apart: Ga–O from 1.94 to 2.81 Å and Ga–O from 1.94 to 2.80 Å.", "Hf_Ga(+1)": "One Hf lies on a 6-fold site of Ga, with 6 O at 2.01 to 2.15 Å. The site of Ga that holds Hf is of kind 2 of 2, which has 6 O at 1.94 to 2.07 Å in the perfect crystal."}, "primitive_cell_Å": ["0.0000 3.0398 0.0000", "-1.3888 0.0000 5.6410", "6.1283 -1.5199 0.0022"], "supercell_matrix": [[-2, -2, -1], [-4, 1, 0], [1, -1, -2]], "nearest_image_Å": 12.6}, "run_times": ["r²SCAN relaxation in VASP, with core levels and a triplet's single point, 3 runs (170 to 171 atoms): 1,363 to 2,735 s each on 16 vCPUs (AMD EPYC, Intel Xeon).", "r²SCAN relaxation of the perfect cell in VASP, with core levels (170 atoms): 1,010 s on 16 vCPUs (AMD EPYC).", "r²SCAN single point in VASP, and its Bader charges in critic2, 4 runs (170 to 171 atoms): 549 to 688 s each on 16 vCPUs (AMD EPYC).", "r²SCAN single points without a core hole and with each, in VASP, from a semilocal warm-up, 5 runs (170 to 171 atoms): 1,127 to 3,146 s each on 16 vCPUs (AMD EPYC).", "HSE06 single point without a core hole, in VASP, from a semilocal warm-up, 4 runs (170 to 171 atoms): 1,818 to 2,858 s each on 16 vCPUs (AMD EPYC, Intel Xeon).", "HSE06 single point with a core hole, in VASP, from a semilocal warm-up, 10 runs (170 to 171 atoms): 2,048 to 4,410 s each on 16 vCPUs (AMD EPYC, Intel Xeon).", "PBEsol single points without a core hole and with each, in VASP, from a semilocal warm-up, 5 runs (170 to 171 atoms): 679 to 1,516 s each on 16 vCPUs (AMD EPYC, Intel Xeon).", "PBEsol single point without a core hole, in VASP, from a semilocal warm-up (170 atoms): 371 s on 16 vCPUs (AMD EPYC)."]}